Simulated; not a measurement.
{"material": "amorphous Nb₂O₅ on monolayer WS₂", "family": "amorphous insulators on monolayer channels", "design": {"channel": "WS2", "host": "Nb", "guest": null, "share": 0.4, "nitrogen": 0}, "what": "one periodic stack of amorphous Nb₂O₅ and monolayer WS₂, with two interfaces", "formula": "Nb32W12H8O84S24", "method": "A stack is periodic, with one perfect trigonal prismatic sheet of 12 formula units between the two faces of a film of the insulator. The film was melted and quenched alone by the learned potential PET-MAD, with every mass set to 25 u, and four hydrogens on each face, which extra anions balance (two H₂O in an oxide). Restraints kept it within 21 Å, the anions apart, and each hydrogen on an anion near its face. That potential, with D3's dispersion, laid the sheet on the film and set the stack's height. Then r²SCAN+rVV10 relaxed its atoms for up to about eight steps at Γ, and r²SCAN at one other k-point lined up the sheet and the film's middle by the potentials at their atoms. The insulator's edges are medians over 6 cells of the glass alone, which PET-MAD quenched and r²SCAN relaxed. They are from PBE0 with 1/ε∞ of exact exchange, in one snapshot of PET-MAD's zero-point and 300 K vibrations. The sheet is cut from the 2H crystal, as r²SCAN+rVV10 relaxes that. Its edges are the free sheet's in HSE06, each moved as spin–orbit coupling moves r²SCAN's. The code is our DFT code, but for the crystal, the spin–orbit shifts and the glass's ε∞, which are VASP's.", "check_against_measurements": {"summary": "This method failed its check, against 20 barriers for holes by photoemission on MoS₂ and WS₂ of one or more layers. A change of insulator was 1.31 eV off (root mean square), where 0.5 was allowed and predicting no change gives 1.28. The values were 1.0 eV off, and the worst, one each of TiO₂ and ZnO, 2.5 eV. Three changes of channel on silica were 0.95 eV off, against 0.57. Six conduction edges by internal photoemission were from 0.4 eV too low to 1.4 eV too high. These figures are from before hydrogen was tethered to the anions in the melt. The channel's gap, which the barrier for electrons subtracts, is unchecked, as are the density, the permittivity and the bonds.", "properties": {}}, "caveats": ["The barriers rest on the dipoles of the film's faces, which the potential and the assumed amount of hydrogen set, and the standard errors leave that out. The potential feels no long-range field, and nothing keeps a film unpolarised. So a stack's barriers are for the film's middle, between faces whose own can differ by 2 eV. An insulator that is grown on a sheet may meet it quite differently, and its screening of the sheet's gap isn't included.", "A stack has a gap if r²SCAN gives it over 0.3 eV at its one k-point. The others are averaged in, and the mean is unsound if they are the majority.", "By our own rule, a cell is partly crystallised if its cations' strongest Bragg peak is over half a perfect crystal's. Glassy ones have 0.15 to 0.4 of it, and some lie between.", "The hybrid's gaps of these glasses can miss those of real films by about 2 eV either way. Silica's is 9.9 eV against a measured 8.9 (Afanas'ev and Stesmans, 2000).", "The quick quench leaves defects in some films, such as molecules of water, or silicon with under four anions."], "this_stack": {"electron_barrier_ev": -0.317, "hole_barrier_ev": 3.496, "r2scan_gap_at_one_k_point_ev": 1.192}, "mean_of_all_stacks": {"electron_barrier_ev": -0.037, "hole_barrier_ev": 3.216, "percent_with_a_gap": 100.0}, "partly_crystallised": false, "strongest_bragg_peak_of_the_cations": 0.354, "closest_pair_across_without_hydrogen": {"atoms": "S–O", "angstrom": 2.98}, "hydrogens_on_no_anion": 0, "oxygens_with_two_or_more_hydrogens": 1, "quench_ps": 14.1, "structure_from_learned_potential": {"lattice_angstrom": [[10.97, 0.0, 0.0], [-5.485, 9.5, 0.0], [0.0, 0.0, 25.955]], "sites_fractional": [["W", 0.153, 0.643, 0.0633], ["S", 0.8204, 0.3106, 0.0024], ["S", 0.815, 0.307, 0.1215], ["W", 0.3186, 0.976, 0.0626], ["S", 0.9865, 0.6426, 0.0027], ["S", 0.9851, 0.6418, 0.1231], ["W", 0.1521, 0.1426, 0.0629], ["S", 0.8188, 0.8095, 0.0027], ["S", 0.8192, 0.8095, 0.1229], ["W", 0.3196, 0.4764, 0.0628], ["S", 0.985, 0.143, 0.0029], ["S", 0.9851, 0.1433, 0.1234], ["W", 0.4856, 0.8096, 0.063], ["S", 0.1521, 0.4754, 0.0038], ["S", 0.1537, 0.4767, 0.123], ["W", 0.4852, 0.3092, 0.0623], ["S", 0.1518, 0.9759, 0.0026], ["S", 0.1522, 0.9762, 0.1231], ["W", 0.6524, 0.6431, 0.0629], ["S", 0.3183, 0.3097, 0.0024], ["S", 0.3192, 0.3101, 0.1228], ["W", 0.8189, 0.9758, 0.063], ["S", 0.4858, 0.6436, 0.0027], ["S", 0.4859, 0.6434, 0.123], ["W", 0.6511, 0.1416, 0.0616], ["S", 0.3189, 0.8087, 0.0029], ["S", 0.3195, 0.8102, 0.1233], ["W", 0.8185, 0.476, 0.0626], ["S", 0.485, 0.1423, 0.0017], ["S", 0.4865, 0.1432, 0.1223], ["W", 0.9856, 0.8093, 0.0629], ["S", 0.6527, 0.4769, 0.0024], ["S", 0.6521, 0.4759, 0.1227], ["W", 0.9854, 0.3093, 0.0633], ["S", 0.6521, 0.9741, 0.0026], ["S", 0.6525, 0.9773, 0.1228], ["O", 0.8164, 0.1934, 0.5447], ["O", 0.4369, 0.3256, 0.8073], ["O", 0.9654, 0.3997, 0.207], ["Nb", 0.1662, 0.3368, 0.4202], ["O", 0.5858, 0.9002, 0.4662], ["Nb", 0.8122, 0.5963, 0.4537], ["O", 0.1641, 0.8805, 0.6417], ["O", 0.972, 0.5798, 0.8443], ["O", 0.6694, 0.6259, 0.4303], ["O", 0.8178, 0.5238, 0.7554], ["Nb", 0.6032, 0.0638, 0.3063], ["O", 0.032, 0.3952, 0.4069], ["O", 0.5655, 0.3123, 0.7198], ["O", 0.2474, 0.6718, 0.8007], ["O", 0.0574, 0.7367, 0.3402], ["O", 0.7141, 0.1383, 0.9028], ["O", 0.2448, 0.4793, 0.4786], ["Nb", 0.5133, 0.6606, 0.5984], ["Nb", 0.7868, 0.5769, 0.5971], ["O", 0.6978, 0.5516, 0.8337], ["O", 0.0153, 0.624, 0.4462], ["O", 0.3413, 0.4164, 0.392], ["O", 0.5921, 0.9929, 0.8093], ["Nb", 0.6594, 0.3265, 0.3757], ["O", 0.8006, 0.1875, 0.7537], ["O", 0.6711, 0.147, 0.6365], ["Nb", 0.2498, 0.2793, 0.7846], ["Nb", 0.4742, 0.3748, 0.6714], ["Nb", 0.3218, 0.0153, 0.6713], ["O", 0.7085, 0.6845, 0.3313], ["O", 0.5541, 0.4132, 0.3587], ["Nb", 0.6695, 0.0052, 0.5284], ["O", 0.8703, 0.6405, 0.2487], ["O", 0.4348, 0.7772, 0.888], ["Nb", 0.5384, 0.5764, 0.3721], ["O", 0.4645, 0.6702, 0.4174], ["Nb", 0.6297, 0.7449, 0.7288], ["O", 0.3076, 0.7782, 0.4751], ["O", 0.5139, 0.7262, 0.7813], ["O", 0.6988, 0.6931, 0.6068], ["O", 0.951, 0.3165, 0.8393], ["O", 0.2815, 0.9686, 0.4407], ["O", 0.9725, 0.2562, 0.6439], ["O", 0.1687, 0.1027, 0.8207], ["O", 0.03, 0.4892, 0.303], ["Nb", 0.9848, 0.5892, 0.7052], ["Nb", 0.9614, 0.2876, 0.7192], ["Nb", 0.0168, 0.5399, 0.3711], ["Nb", 0.8429, 0.2907, 0.6084], ["O", 0.0697, 0.2168, 0.7462], ["O", 0.8333, 0.5502, 0.3689], ["O", 0.7201, 0.4025, 0.4471], ["O", 0.0523, 0.7542, 0.7559], ["O", 0.1218, 0.7387, 0.5469], ["O", 0.6704, 0.2687, 0.8236], ["Nb", 0.9062, 0.3131, 0.2655], ["O", 0.9596, 0.918, 0.3052], ["O", 0.3285, 0.3409, 0.7166], ["O", 0.8932, 0.9831, 0.4052], ["Nb", 0.2299, 0.7483, 0.6027], ["O", 0.3747, 0.1865, 0.6402], ["O", 0.0037, 0.837, 0.8429], ["Nb", 0.4249, 0.8197, 0.8243], ["Nb", 0.9721, 0.9863, 0.4718], ["Nb", 0.1711, 0.9356, 0.7999], ["O", 0.6317, 0.4186, 0.6177], ["O", 0.2463, 0.0326, 0.7353], ["O", 0.3344, 0.6724, 0.5733], ["Nb", 0.895, 0.7214, 0.3142], ["Nb", 0.1324, 0.8165, 0.4774], ["Nb", 0.464, 0.9807, 0.4433], ["O", 0.588, 0.567, 0.7065], ["O", 0.5836, 0.1579, 0.4195], ["O", 0.1752, 0.556, 0.899], ["O", 0.6154, 0.8992, 0.5891], ["Nb", 0.1067, 0.4984, 0.8324], ["O", 0.6658, 0.8074, 0.2248], ["O", 0.9042, 0.6549, 0.656], ["O", 0.0978, 0.949, 0.5133], ["O", 0.8837, 0.4643, 0.5813], ["O", 0.9715, 0.1881, 0.276], ["O", 0.5277, 0.6563, 0.5253], ["O", 0.399, 0.9206, 0.6189], ["O", 0.4214, 0.4766, 0.6195], ["Nb", 0.8672, 0.6821, 0.8037], ["O", 0.0948, 0.2063, 0.3629], ["O", 0.4611, 0.9132, 0.3699], ["O", 0.7996, 0.7809, 0.7631], ["O", 0.8752, 0.4011, 0.6791], ["O", 0.8045, 0.3161, 0.3413], ["O", 0.5291, 0.0525, 0.5158], ["Nb", 0.3902, 0.6605, 0.4814], ["O", 0.8525, 0.0292, 0.8392], ["O", 0.7134, 0.9408, 0.7025], ["O", 0.3164, 0.9302, 0.83], ["O", 0.2204, 0.647, 0.3711], ["O", 0.7102, 0.177, 0.2504], ["Nb", 0.3662, 0.7451, 0.3227], ["O", 0.1051, 0.1823, 0.4663], ["O", 0.4828, 0.903, 0.2716], ["Nb", 0.6242, 0.3787, 0.7889], ["O", 0.4608, 0.9776, 0.71], ["O", 0.0486, 0.4711, 0.7509], ["O", 0.8115, 0.6252, 0.5247], ["O", 0.8285, 0.9626, 0.5132], ["O", 0.4966, 0.7421, 0.6663], ["O", 0.7447, 0.0312, 0.3353], ["O", 0.2299, 0.4123, 0.8193], ["O", 0.9622, 0.8097, 0.4412], ["O", 0.4545, 0.6392, 0.3174], ["Nb", 0.5788, 0.9579, 0.6633], ["O", 0.1443, 0.6323, 0.6607], ["O", 0.2456, 0.694, 0.2655], ["Nb", 0.9296, 0.0564, 0.3362], ["O", 0.5305, 0.1772, 0.327], ["Nb", 0.7671, 0.1398, 0.8331], ["H", 0.9323, 0.6292, 0.2252], ["H", 0.1532, 0.6081, 0.2709], ["H", 0.6445, 0.7394, 0.2518], ["H", 0.5971, 0.8368, 0.2299], ["H", 0.2711, 0.636, 0.9052], ["H", 0.6544, 0.176, 0.9119], ["H", 0.9458, 0.0412, 0.8401], ["H", 0.9839, 0.6102, 0.8798]]}, "structure_after_r2scan": {"lattice_angstrom": [[10.97, 0.0, 0.0], [-5.485, 9.5, 0.0], [0.0, 0.0, 25.955]], "sites_fractional": [["W", 0.146, 0.6121, 0.0655], ["S", 0.8143, 0.2806, 0.0052], ["S", 0.8101, 0.2779, 0.1252], ["W", 0.3121, 0.9457, 0.065], ["S", 0.9797, 0.6122, 0.0045], ["S", 0.9793, 0.614, 0.1249], ["W", 0.1459, 0.1127, 0.0654], ["S", 0.8118, 0.7792, 0.0045], ["S", 0.8132, 0.7788, 0.1254], ["W", 0.3127, 0.4458, 0.0659], ["S", 0.9791, 0.1129, 0.0051], ["S", 0.9789, 0.1117, 0.1263], ["W", 0.4787, 0.7787, 0.0654], ["S", 0.1456, 0.4441, 0.0059], ["S", 0.1461, 0.4459, 0.1265], ["W", 0.4794, 0.2794, 0.0651], ["S", 0.1461, 0.947, 0.0044], ["S", 0.1456, 0.9454, 0.1255], ["W", 0.6458, 0.6124, 0.0652], ["S", 0.3124, 0.2798, 0.005], ["S", 0.313, 0.2788, 0.126], ["W", 0.8123, 0.9456, 0.0653], ["S", 0.4785, 0.612, 0.0049], ["S", 0.48, 0.613, 0.1261], ["W", 0.6456, 0.1122, 0.0648], ["S", 0.3122, 0.7785, 0.005], ["S", 0.3123, 0.7796, 0.1258], ["W", 0.8122, 0.4461, 0.0652], ["S", 0.4793, 0.1129, 0.0043], ["S", 0.4791, 0.1123, 0.1254], ["W", 0.9794, 0.7799, 0.0646], ["S", 0.6458, 0.4461, 0.0046], ["S", 0.6458, 0.4458, 0.1258], ["W", 0.979, 0.2787, 0.0661], ["S", 0.6453, 0.9446, 0.0048], ["S", 0.6452, 0.9463, 0.1256], ["O", 0.8155, 0.2055, 0.545], ["O", 0.4423, 0.3449, 0.8053], ["O", 0.9542, 0.4458, 0.2188], ["Nb", 0.1564, 0.3393, 0.4116], ["O", 0.5853, 0.9056, 0.4644], ["Nb", 0.8124, 0.599, 0.4532], ["O", 0.1695, 0.8909, 0.6414], ["O", 0.9783, 0.5991, 0.8451], ["O", 0.6689, 0.6249, 0.4299], ["O", 0.823, 0.5382, 0.7555], ["Nb", 0.5941, 0.0792, 0.3033], ["O", 0.0285, 0.4073, 0.4139], ["O", 0.5706, 0.3239, 0.7185], ["O", 0.2504, 0.682, 0.8008], ["O", 0.0619, 0.7457, 0.3427], ["O", 0.7091, 0.141, 0.9019], ["O", 0.2534, 0.4793, 0.4743], ["Nb", 0.5216, 0.6751, 0.5978], ["Nb", 0.7949, 0.5912, 0.5967], ["O", 0.7028, 0.5668, 0.8331], ["O", 0.0197, 0.6332, 0.4487], ["O", 0.3291, 0.4293, 0.3795], ["O", 0.5935, 0.007, 0.8082], ["Nb", 0.6587, 0.3292, 0.3769], ["O", 0.8014, 0.1963, 0.752], ["O", 0.6741, 0.1596, 0.6367], ["Nb", 0.2533, 0.295, 0.7847], ["Nb", 0.4773, 0.3844, 0.6706], ["Nb", 0.3279, 0.0261, 0.6705], ["O", 0.7101, 0.6795, 0.3317], ["O", 0.5476, 0.411, 0.3643], ["Nb", 0.6689, 0.0176, 0.5269], ["O", 0.8751, 0.6278, 0.2515], ["O", 0.4424, 0.7914, 0.8864], ["Nb", 0.5365, 0.5802, 0.3712], ["O", 0.4718, 0.6729, 0.4182], ["Nb", 0.6358, 0.7553, 0.728], ["O", 0.3091, 0.7813, 0.4738], ["O", 0.5195, 0.738, 0.78], ["O", 0.7063, 0.707, 0.6077], ["O", 0.9485, 0.3327, 0.8381], ["O", 0.2844, 0.9731, 0.4383], ["O", 0.9723, 0.2661, 0.6438], ["O", 0.1766, 0.1196, 0.8197], ["O", 0.0173, 0.4655, 0.3155], ["Nb", 0.99, 0.6019, 0.7061], ["Nb", 0.9627, 0.3001, 0.719], ["Nb", 0.0415, 0.566, 0.3761], ["Nb", 0.8469, 0.3049, 0.608], ["O", 0.076, 0.2344, 0.7458], ["O", 0.8367, 0.5426, 0.369], ["O", 0.7223, 0.4055, 0.4487], ["O", 0.0588, 0.7686, 0.7561], ["O", 0.1312, 0.7581, 0.5469], ["O", 0.6728, 0.2819, 0.8217], ["Nb", 0.8919, 0.3155, 0.2665], ["O", 0.9589, 0.9146, 0.3024], ["O", 0.3321, 0.3497, 0.7151], ["O", 0.8917, 0.9844, 0.3966], ["Nb", 0.2351, 0.7581, 0.6027], ["O", 0.3799, 0.1973, 0.6391], ["O", 0.0075, 0.8558, 0.842], ["Nb", 0.4303, 0.8323, 0.8232], ["Nb", 0.9647, 0.9908, 0.4627], ["Nb", 0.1759, 0.9493, 0.7993], ["O", 0.6406, 0.4321, 0.6165], ["O", 0.2525, 0.0436, 0.7342], ["O", 0.3369, 0.6801, 0.5721], ["Nb", 0.8963, 0.7193, 0.3135], ["Nb", 0.1353, 0.8306, 0.4769], ["Nb", 0.4654, 0.9779, 0.4381], ["O", 0.592, 0.5758, 0.7072], ["O", 0.5943, 0.1592, 0.4189], ["O", 0.1747, 0.5679, 0.9004], ["O", 0.6212, 0.9112, 0.5882], ["Nb", 0.1099, 0.5127, 0.8334], ["O", 0.7185, 0.8574, 0.2472], ["O", 0.9106, 0.668, 0.6565], ["O", 0.096, 0.9609, 0.5082], ["O", 0.8963, 0.4818, 0.5818], ["O", 0.9546, 0.183, 0.2658], ["O", 0.5327, 0.6663, 0.5249], ["O", 0.4039, 0.9294, 0.6184], ["O", 0.4304, 0.4903, 0.6186], ["Nb", 0.8728, 0.6969, 0.8045], ["O", 0.0603, 0.2148, 0.3558], ["O", 0.4565, 0.9158, 0.3673], ["O", 0.8074, 0.7936, 0.7616], ["O", 0.8789, 0.4142, 0.6791], ["O", 0.7721, 0.2909, 0.3333], ["O", 0.5268, 0.0565, 0.5148], ["Nb", 0.3886, 0.6609, 0.4815], ["O", 0.8588, 0.0478, 0.8364], ["O", 0.7204, 0.9512, 0.7007], ["O", 0.3178, 0.9401, 0.8298], ["O", 0.2379, 0.6624, 0.3711], ["O", 0.6965, 0.1795, 0.2451], ["Nb", 0.369, 0.7523, 0.3147], ["O", 0.1082, 0.183, 0.4551], ["O", 0.4688, 0.9105, 0.2687], ["Nb", 0.6291, 0.3943, 0.7877], ["O", 0.465, 0.9858, 0.7094], ["O", 0.0513, 0.4847, 0.7511], ["O", 0.8174, 0.6361, 0.5244], ["O", 0.8297, 0.9819, 0.5057], ["O", 0.5022, 0.7534, 0.6656], ["O", 0.7296, 0.0302, 0.3314], ["O", 0.2311, 0.4252, 0.8206], ["O", 0.9601, 0.8123, 0.4384], ["O", 0.4717, 0.6614, 0.3151], ["Nb", 0.5864, 0.971, 0.6627], ["O", 0.1486, 0.6427, 0.6608], ["O", 0.2349, 0.6682, 0.2628], ["Nb", 0.9095, 0.0504, 0.324], ["O", 0.5116, 0.1772, 0.3289], ["Nb", 0.7681, 0.1536, 0.8336], ["H", 0.9193, 0.582, 0.2321], ["H", 0.1407, 0.5857, 0.2629], ["H", 0.6462, 0.7803, 0.2671], ["H", 0.6683, 0.8907, 0.2263], ["H", 0.2695, 0.6462, 0.9079], ["H", 0.6338, 0.1462, 0.919], ["H", 0.9502, 0.055, 0.8357], ["H", 0.9938, 0.6326, 0.8804]]}, "definitions": "The barrier for holes is the channel's valence edge less the insulator's, and that for electrons is the insulator's conduction edge less the channel's. By our own rule, the glass's valence edge passes over one filled level for every 20 anions, which in oxides usually puts it 0.2 to 0.7 eV under the highest, and with nitrogen can put it further. Its conduction edge passes over up to as many empty levels that are spread over fewer than ten atoms.", "run_times": ["r²SCAN and HSE06 on the channel in our DFT code, 2 runs (3 to 12 atoms): 22 to 28 s each on 16 vCPUs (AMD EPYC, Intel Xeon).", "melt, quench and vibrations of the glass with PET-MAD, 6 runs (98 atoms): 1,696 to 1,790 s each on 4 vCPUs (Intel Xeon).", "r²SCAN relaxation of the glass in our DFT code, 6 runs (98 atoms): 217 to 749 s each on 16 vCPUs (AMD EPYC, Intel Xeon).", "levels of the glass in our DFT code, once with HSE06 and twice with dielectric-dependent PBE0, 6 runs (98 atoms): 242 to 459 s each on 16 vCPUs (AMD EPYC).", "melt and quench of the film with PET-MAD, 16 runs (124 atoms): 790 to 2,065 s each on 4 vCPUs (AMD EPYC, Intel Xeon).", "relaxation of the sheet on the film with PET-MAD and D3, 16 runs (160 atoms): 249 to 810 s each on 4 vCPUs (AMD EPYC, Intel Xeon).", "r²SCAN+rVV10 relaxation of the stack in our DFT code, 16 runs (160 atoms): 60 to 149 s each on 16 vCPUs (AMD EPYC, Intel Xeon)."]}